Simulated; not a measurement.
{"formula": "C11H9N3O2S", "space_group": "P2_1", "property": "electric field gradients and quadrupole couplings", "method": {"name": "r²SCAN+rVV10", "program": "dft", "known_error": "In our tests on 74 crystals, 83 quadrupole couplings of various elements lay typically 10% from the measured ones, and within 25% four times in five, though small ones can be far off."}, "notes": ["The gradients are for atoms at rest. Vzz is the tensor's principal value of largest size. A coupling is the size of eQVzz/h, for the isotope's tabulated quadrupole moment Q (Stone, IAEA, INDC(NDS)-0833, 2021). A site's number counts its element's sites in the structure's order.", "Our tests had no ²H, and no ¹⁴N in a molecule. Where water or a CH₃, NH₃ or NH₄ group turns, a measured coupling is an average, and can be far smaller."], "caution": "The crystal's structure or ground state is in some doubt; see the notes after the results.", "structure": {"cell": {"a": 5.911, "b": 5.554, "c": 16.856, "beta": 92.42}, "sites": [["C", "2a", 0.0208, 0, 0.2025], ["C", "2a", 0.0945, 0.832, 0.1447], ["C", "2a", 0.1404, 0.4842, 0.0549], ["C", "2a", 0.2134, 1.0103, 0.4315], ["C", "2a", 0.2671, 0.8532, 0.3709], ["C", "2a", 0.2947, 0.8385, 0.1054], ["C", "2a", 0.3202, 0.6399, 0.0541], ["C", "2a", 0.3598, 0.2018, 0.4467], ["C", "2a", 0.4042, 0.5773, 0.6603], ["C", "2a", 0.4526, 0.7369, 0.5985], ["C", "2a", 0.4548, 0.8789, 0.3249], ["H", "2a", 0.0652, 0.9813, 0.4657], ["H", "2a", 0.1288, 0.1559, 0.2152], ["H", "2a", 0.1146, 0.3191, 0.0219], ["H", "2a", 0.1171, 0.7647, 0.6925], ["H", "2a", 0.327, 0.3262, 0.4945], ["H", "2a", 0.342, 0.8892, 0.5873], ["H", "2a", 0.419, 0.98, 0.1151], ["H", "2a", 0.4662, 0.6115, 0.0186], ["H", "2a", 0.4884, 0.7519, 0.2784], ["O", "2a", 0.0503, 0.1277, 0.6053], ["O", "2a", 0.1615, 0.5105, 0.3008], ["N", "2a", 0.1168, 0.6511, 0.3541], ["N", "2a", 0.1629, 0.461, 0.7607], ["N", "2a", 0.2192, 0.6202, 0.705], ["S", "2a", 0.0614, 0.0783, 0.8819]], "relaxed_in": "r²SCAN+rVV10", "starting_structure": "a measured one from the Crystallography Open Database"}, "values": {"sites": {"C1": {"Vzz_1e21_V_per_m2": 1.69, "asymmetry": 0.53}, "C2": {"Vzz_1e21_V_per_m2": -2.24, "asymmetry": 0.3}, "C3": {"Vzz_1e21_V_per_m2": -2.39, "asymmetry": 0.06}, "C4": {"Vzz_1e21_V_per_m2": 2.53, "asymmetry": 0.33}, "C5": {"Vzz_1e21_V_per_m2": -3.16, "asymmetry": 0.68}, "C6": {"Vzz_1e21_V_per_m2": 2.03, "asymmetry": 0.13}, "C7": {"Vzz_1e21_V_per_m2": 2.15, "asymmetry": 0.06}, "C8": {"Vzz_1e21_V_per_m2": 3.02, "asymmetry": 0.03}, "C9": {"Vzz_1e21_V_per_m2": -2.76, "asymmetry": 0.49}, "C10": {"Vzz_1e21_V_per_m2": 2.8, "asymmetry": 0.31}, "C11": {"Vzz_1e21_V_per_m2": 2.27, "asymmetry": 0.44}, "H1": {"Vzz_1e21_V_per_m2": 2.93, "asymmetry": 0.05, "isotope": "2H", "quadrupole_coupling_size_MHz": 0.202, "highest_NQR_line_MHz": 0.154}, "H2": {"Vzz_1e21_V_per_m2": 2.68, "asymmetry": 0.1, "isotope": "2H", "quadrupole_coupling_size_MHz": 0.185, "highest_NQR_line_MHz": 0.144}, "H3": {"Vzz_1e21_V_per_m2": 2.92, "asymmetry": 0.08, "isotope": "2H", "quadrupole_coupling_size_MHz": 0.202, "highest_NQR_line_MHz": 0.155}, "H4": {"Vzz_1e21_V_per_m2": 3.21, "asymmetry": 0.22, "isotope": "2H", "quadrupole_coupling_size_MHz": 0.222, "highest_NQR_line_MHz": 0.178}, "H5": {"Vzz_1e21_V_per_m2": 2.84, "asymmetry": 0.05, "isotope": "2H", "quadrupole_coupling_size_MHz": 0.197, "highest_NQR_line_MHz": 0.15}, "H6": {"Vzz_1e21_V_per_m2": 2.82, "asymmetry": 0.07, "isotope": "2H", "quadrupole_coupling_size_MHz": 0.195, "highest_NQR_line_MHz": 0.15}, "H7": {"Vzz_1e21_V_per_m2": 2.91, "asymmetry": 0.07, "isotope": "2H", "quadrupole_coupling_size_MHz": 0.201, "highest_NQR_line_MHz": 0.154}, "H8": {"Vzz_1e21_V_per_m2": 2.94, "asymmetry": 0.06, "isotope": "2H", "quadrupole_coupling_size_MHz": 0.203, "highest_NQR_line_MHz": 0.156}, "H9": {"Vzz_1e21_V_per_m2": 2.89, "asymmetry": 0.04, "isotope": "2H", "quadrupole_coupling_size_MHz": 0.2, "highest_NQR_line_MHz": 0.152}, "O1": {"Vzz_1e21_V_per_m2": -21.6, "asymmetry": 0.74, "isotope": "17O", "quadrupole_coupling_size_MHz": 13.4, "highest_NQR_line_MHz": 3.7}, "O2": {"Vzz_1e21_V_per_m2": -21.4, "asymmetry": 0.72, "isotope": "17O", "quadrupole_coupling_size_MHz": 13.2, "highest_NQR_line_MHz": 3.67}, "N1": {"Vzz_1e21_V_per_m2": -2.62, "asymmetry": 0.19, "Vzz_axis": "at 61° to its shortest bond (to O)", "isotope": "14N", "quadrupole_coupling_size_MHz": 1.29, "highest_NQR_line_MHz": 1.03}, "N2": {"Vzz_1e21_V_per_m2": -10.4, "asymmetry": 0.37, "Vzz_axis": "at 44° to its shortest bond (to C)", "isotope": "14N", "quadrupole_coupling_size_MHz": 5.15, "highest_NQR_line_MHz": 4.34}, "N3": {"Vzz_1e21_V_per_m2": -9.89, "asymmetry": 0.47, "Vzz_axis": "at 88° to the line to its nearest atom, an H", "isotope": "14N", "quadrupole_coupling_size_MHz": 4.89, "highest_NQR_line_MHz": 4.24}, "S": {"Vzz_1e21_V_per_m2": 16.4, "asymmetry": 0.56, "isotope": "33S", "quadrupole_coupling_size_MHz": 27.5, "highest_NQR_line_MHz": 14.4}}}, "ground_state": {"method": "r²SCAN+rVV10", "program": "dft", "energy_above_hull_meV_per_atom": 389, "magnetic_order": "none"}, "notes_on_the_results": {"notes": ["By Löwdin's projections, N1's p orbital along the axis of Vzz holds 1.13 electrons, and the two across it 1.06 each on average; N2's p orbital along the axis of Vzz holds 1.58 electrons, and the two across it 1.10 each on average; N3's p orbital along the axis of Vzz holds 1.61 electrons, and the two across it 1.17 each on average. These counts move charge from anions to cations, so they compare only between sites with like neighbours, and to about 0.03 electron. In our tests such counts followed large changes of a gradient, but not always those of about 10%.", "The remaining notes are on the crystal's structure and ground state.", "In our tests on crystals of molecules, so narrow a gap in r²SCAN+rVV10 was typically 25 to 40% narrower than HSE06's, which may itself be too narrow."]}, "run_times": {"this_property": ["r²SCAN+rVV10 single point with electric field gradients (52 atoms, 80 k-points): 23 s on 16 vCPUs (AMD EPYC).", "r²SCAN+rVV10 single point (52 atoms, 80 k-points): 43 s on 16 vCPUs (Intel Xeon).", "Together these used 18 vCPU-minutes."]}}